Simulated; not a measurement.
{"step": "Al(N(CH3)2)(Cp)* → Al(Cp)* + N(CH3)2*", "abbreviations": {"Cp": "cyclopentadienyl, C5H5"}, "face": "Al₃Ta(110)", "about": "Part of a network of reactions for the thermal atomic layer deposition of Al3Ta on itself. The slab was cut from the crystal at rev-vdW-DF2's lattice (a = 3.846, c = 8.550 Å), and is 8.1 Å thick, with its lowest 57% of atoms held and Al outermost. In rev-vdW-DF2 it had the lowest surface energy of 23 endings of 9 low-index faces that aren't polar, each in its smallest cell, at chemical potentials midway between those of the film's equilibria with its two neighbouring solids. In rev-vdW-DF2's tests of this slab with Cl, CO and an adatom, a finer k-mesh than the energies' moved an energy of adsorption by up to 0.01 eV (0.7%), a wider cell (where the site was the same) by 0.01 eV (0.6%), and more held layers by 0.04 eV (2.3%), where the percentages are of those energies' mean size.", "method": "Plane-wave PAW DFT in our DFT code. rev-vdW-DF2 made the structures and vibrations, from starts that learned potentials proposed, and r²SCAN+rVV10, optB88-vdW and RPBE are single points on those structures. optB88-vdW is close kin to rev-vdW-DF2, so their agreement shows little, and RPBE has no dispersion, so it binds large fragments too weakly. A star marks what is adsorbed. Each fragment is alone in its cell on a clean face, where a film that grows is crowded and rough. Energies are electronic, with no zero-point energy unless they say so. The slab is Al66Ta18, with its lowest 48 atoms held, in a cell of 1.40 nm² by 25 Å, with a dipole correction. Its k-mesh is 2×2 shifted for structures and 3×3 for energies, which are extrapolated from a Gaussian smearing of 0.2 eV. Each energy had a search for lower electronic states. rev-vdW-DF2's also tested for a magnet, and the other methods have spin only where it found one. Wavenumbers are with the slab held still, so by the reduced mass the stretch of a bond to one of its atoms is too low, by up to about half where that atom is much the lighter. Reactants and products are each at their lowest found, and apart, from runs that aren't among those timed here. Atoms count as bonded within 1.22 times the sum of their covalent radii plus 0.1 Å, and hollows of different stacking aren't told apart.", "search": "The learned potential PET-MAD began 18 scans and 40 guesses with the bonds half made, and refined the lowest, which it also tried at 24 other places. Another learned potential climbed from 32 copies of the lowest tops. DFT tried 3 of the lowest paths, and a lower one may exist. Moves between sites and conformers are taken to be faster than the step. One calculator jumped between all these structures, which is the likely cause of any warning on its trajectory's energy.", "known_errors": ["Against 15 barriers of small molecules on Ru, Rh, Ir and NiAl, derived from measurements (three are those of functionals that match molecular beams, one of them RPBE), the mean absolute error was 0.41 eV (46% of the mean size) in rev-vdW-DF2, 0.50 (55%) in r²SCAN+rVV10, 0.35 (39%) in optB88-vdW and 0.16 (18%) in RPBE. On average rev-vdW-DF2 put the 7 from the gas 0.56 eV (77%) too low, the 5 splittings on the surface 0.29 eV (31%) too low and the 3 recombinations 0.28 eV (22%) too high. In rev-vdW-DF2, 29 differences between them of over 0.2 eV (0.87 on average) were 58% off, and 86% had the right sign. So rev-vdW-DF2 missed our pass mark (0.2 eV and 25%, with differences under 50% off and 85% right in sign). RPBE met it. Trends between faces are barely tested. No measured case had a halogen, a precursor or a large ligand, or was on Mo or a silicide.", "In all 26 whole reactions that were checked against tabulated enthalpies (of metal halides, carbonyls and RuO₄), all four methods put the way from the gaseous precursor to the film too far uphill, by a mean 1.6 to 1.9 eV a molecule (47% to 57% of the mean size). Their spread doesn't show this error, and how it's shared among the steps is unknown.", "A random 162 steps were searched again on PET-MAD alone, about three times as hard and from another seed. In rev-vdW-DF2 its top was over 0.1 eV lower (about 14% of a typical barrier) in 24, and that much higher in 11. Only 10 of the lower ones were converged saddles that lead to the products, and those were at most 0.5 eV lower.", "As a test of the program alone, VASP made r²SCAN+rVV10 single points on the same structures for 1099 steps of smaller fragments without spin. Its barriers differed from our DFT code's by a mean 0.004 eV (0.6% of their mean size), and by at most 0.03."], "outcome": "The top is a saddle that was converged on DFT's forces, with a negative curvature along its mode. DFT relaxations from its two sides gave the structures before and after it. Those could stop at 0.05 eV/Å, so either may be a shelf and no true minimum.", "top_above_the_reactants_eV": {"rev-vdW-DF2": 1.11, "r²SCAN+rVV10": 1.13, "optB88-vdW": 1.12, "RPBE": 0.98, "range": "0.15 eV, 14% of their mean size (0.02 eV without RPBE)"}, "reaction_energy_eV": {"rev-vdW-DF2": 0.42, "r²SCAN+rVV10": 0.53, "optB88-vdW": 0.42, "RPBE": 0.31, "range": "0.22 eV, 52% of their mean size (0.11 eV without RPBE)", "signs": "agree"}, "rates": {"about": "By transition-state theory, at kT/h over the highest in free energy of the top and the two sides, with no tunnelling, diffusion or count of equivalent paths. Where two fragments meet, a constant is per site, and is to be multiplied by both coverages. The adsorbate's atoms vibrate harmonically on a rigid slab, with imaginary modes and those under 50 cm⁻¹ raised to that, which understates the entropy of what is loosely bound.", "°C": [200, 300, 400], "forward": {"rev-vdW-DF2_zero_point_change_to_the_top_eV": -0.03, "rev-vdW-DF2_prefactor_over_the_top_at_300_°C_per_s": "1.2e+13", "log10_rate_constant_per_s": {"rev-vdW-DF2": [1.5, 3.5, 5.0], "r²SCAN+rVV10": [1.2, 3.3, 4.8], "optB88-vdW": [1.4, 3.5, 4.9], "RPBE": [2.9, 4.7, 6.0], "range": [1.7, 1.4, 1.2], "range_without_RPBE": [0.3, 0.2, 0.2]}}, "backward": {"rev-vdW-DF2_zero_point_change_to_the_top_eV": -0.01, "rev-vdW-DF2_prefactor_over_the_top_at_300_°C_per_s": "6.3e+12", "log10_rate_constant_per_s": {"rev-vdW-DF2": [5.5, 6.8, 7.7], "r²SCAN+rVV10": [6.5, 7.6, 8.4], "optB88-vdW": [5.5, 6.8, 7.7], "RPBE": [5.8, 7.0, 7.9], "range": [1.0, 0.8, 0.7], "range_without_RPBE": [1.0, 0.8, 0.7]}}}, "in_rev-vdW-DF2": {"apart": {"Al(N(CH3)2)(Cp)*": "Al to 4 Al and 1 Ta; N to 1 Al", "Al(Cp)*": "Al to 4 Al and 1 Ta", "N(CH3)2*": "N to 2 Al"}, "along_the_path": {"before": {"eV_against_the_top_on_the_structures_mesh": -1.1, "parting_Al1–N6_Å": 1.97, "bonded": "Al to 4 Al and 1 Ta; N to 1 Al"}, "top": {"eV_against_the_top_on_the_structures_mesh": 0.0, "parting_Al1–N6_Å": 3.23, "bonded": "Al to 3 Al and 1 Ta; N to 1 Al"}, "after": {"eV_against_the_top_on_the_structures_mesh": -0.48, "parting_Al1–N6_Å": 3.93, "bonded": "Al to 2 Al and 1 Ta; N to 2 Al"}}, "at_the_top": {"bonds_to_the_slab_Å": {"Al1–Ta(s)": [2.65], "Al1–Al(s)": [2.84, 2.86, 3.11], "N6–Al(s)": [1.89]}, "own_bonds_Å": {"C2–N6": 1.45, "N6–C7": 1.45, "Al1–C11": 2.28, "Al1–C13": 2.22, "C11–C13": 1.43, "Al1–C15": 2.25, "C13–C15": 1.43, "Al1–C17": 2.34, "C15–C17": 1.43, "Al1–C19": 2.35, "C11–C19": 1.42, "C17–C19": 1.42}, "bader_charge_e": -0.63, "bader_charges_e": {"Al1": 0.99, "C2": 0.33, "N6": -1.38, "C7": 0.33, "C11": -0.23, "C13": -0.24, "C15": -0.25, "C17": -0.2, "C19": -0.18}, "work_function_eV": {"clean": 4.01, "with_it": 3.51}, "d_band_centre_of_the_bonded_atoms_when_clean_eV": 0.47, "largest_move_of_a_slab_atom_Å": 0.23, "wavenumbers_cm-1": "97i 45 58 65 86 117 148 153 158 165 211 217 222 241 276 280 427 483 585 594 773 778 803 835 839 861 878 932 999 1002 1040 1049 1052 1071 1110 1113 1141 1219 1242 1336 1341 1390 1404 1410 1412 1415 1416 1440 1464 2816 2834 2852 2860 2951 2974 3117 3127 3140 3143 3179", "structure_Å": "Al1 0.00 0.00 1.46; C2 2.52 -3.21 2.82; H3 2.06 -3.06 3.82; H4 3.57 -3.55 3.01; H5 1.99 -4.04 2.33; N6 2.47 -2.01 2.01; C7 3.21 -0.93 2.63; H8 3.11 0.00 2.04; H9 2.87 -0.72 3.66; H10 4.30 -1.15 2.71; C11 -1.24 -0.82 3.19; H12 -1.73 -1.79 3.12; C13 0.10 -0.58 3.60; H14 0.81 -1.34 3.91; C15 0.34 0.82 3.52; H16 1.27 1.33 3.76; C17 -0.86 1.45 3.08; H18 -1.00 2.51 2.92; C19 -1.83 0.43 2.87; H20 -2.84 0.58 2.48; Ta(s) 0.44 0.01 -1.15; Al(s) -0.93 2.23 -0.07; Al(s) 1.89 -2.15 0.22; Al(s) -0.95 -2.21 -0.04"}}, "run_times": ["a search for a fragment's poses with the learned potential PET-MAD (104 atoms): 1,963 s on 16 vCPUs (Intel Xeon).", "a search for a step's saddles with the learned potential PET-MAD (104 atoms): 1,237 s on 16 vCPUs (AMD EPYC).", "rev-vdW-DF2 search for a saddle and its ends in our DFT code, with the learned potential PET-MAD choosing the steps, 2 runs (104 atoms): 579 to 614 s each on 16 vCPUs (AMD EPYC).", "rev-vdW-DF2 relaxation of a slab in our DFT code (84 atoms): 35 s on 16 vCPUs (AMD EPYC).", "rev-vdW-DF2 single point on a slab in our DFT code, with a search for lower electronic states, 3 runs (84 to 104 atoms): 18 to 240 s each on 16 vCPUs (AMD EPYC).", "r²SCAN+rVV10 single point on a slab in our DFT code, with a search for lower electronic states, 2 runs (84 to 104 atoms): 126 to 221 s each on 16 vCPUs (AMD EPYC).", "optB88-vdW single point on a slab in our DFT code, with a search for lower electronic states, 2 runs (84 to 104 atoms): 29 to 63 s each on 16 vCPUs (AMD EPYC).", "RPBE single point on a slab in our DFT code, with a search for lower electronic states, 2 runs (84 to 104 atoms): 28 to 36 s each on 16 vCPUs (AMD EPYC).", "searches for saddles and their ends with a learned potential, and not DFT (104 atoms): 34 s on one shared H100.", "rev-vdW-DF2 force constants of an adsorbate by finite differences in our DFT code, 4 runs (104 atoms): 409 to 545 s each on 16 vCPUs (AMD EPYC, Intel Xeon)."]}